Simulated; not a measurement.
{"formula": "Na2Ag2UTe4", "space_group": "C2/m", "property": "relaxed structure and formation energy", "method": {"name": "r²SCAN+rVV10", "program": "dft", "known_error": "On compounds of Pa to Cm in our tests, with or without rVV10, it missed over 50 measured formation enthalpies by 0.07 to 0.08 eV per atom and 147 volumes by 2.2% on average. Its competing phases and elements may have used any of our builds. Put on one zero, their energies agreed within 0.13 meV per atom in nine of ten, but about one magnetic run in fifty ended in another state."}, "notes": ["A learned potential took the relaxation's first steps, and DFT finished it. No distortion of lower symmetry was looked for, except any that an order of spins or orbitals brings, so the crystal may be unstable against one.", "The values with spin–orbit coupling rest on a further run, with no atom moved and the spins started along c. All the others leave it out. With Pa to Cm we haven't tested the coupling's effect on the formation energy against measurement, and it can differ much between functionals and between programs.", "The hull is built from a list of measured and predicted phases of these elements, in the same method. Most of those were relaxed by a learned potential and then loosely by DFT, which in a few left the potential's cell as it was.", "In our tests the cohesive energies of 22 transition metals missed by 0.4 eV per atom on average, and a compound carries its elements' errors in proportion.", "In our tests the cohesive energies of Th to Cm missed by up to 1 eV per atom.", "The states at the Fermi level are averaged over about 0.1 eV.", "A label such as Te1 counts that element's sites, in the structure's order.", "The formation energy is relative to bcc Na, fcc Ag, α-U and trigonal Te.", "Our list of phases has no other structure of this formula, so none was compared.", "A partly filled 5f shell has several states in r²SCAN, and a calculation can end in one that is up to 0.1 eV per atom above the lowest, with another gap and another ranking of the magnetic orders. In our tests, r²SCAN's volumes for metals with moments on uranium ran from 4% too small to 7% too large.", "The moments on uranium are the spins alone, without the orbital moment, which opposes the spin and is usually as large or larger. The real moments on uranium, and their order, may be quite different, and in many such metals they vanish.", "Uranium has no stable isotope, so this crystal is radioactive.", "r²SCAN+rVV10 can give a metal moments that are too large, or that the real one lacks, and can choose the wrong order."], "caution": "Some of these results are doubtful; see the notes after them.", "structure": {"cell": {"a": 15.808, "b": 4.402, "c": 8.14, "beta": 115.1}, "sites": [["Na", "4i", 0.1309, 0, 0.5724], ["Ag", "4i", 0.3123, 0, 0.0035], ["U", "2a", 0, 0, 0], ["Te", "4i", 0.2121, 0, 0.2338], ["Te", "4i", 0.5026, 0, 0.7377]], "relaxed_in": "r²SCAN+rVV10", "before_relaxation": {"source": "a calculated one from the Alexandria database", "space_group": "C2/m", "cell": {"a": 16.006, "b": 4.429, "c": 8.187, "beta": 114.85}, "sites": [["Na", "4i", 0.1326, 0, 0.5804], ["Ag", "4i", 0.3159, 0, 0.0097], ["U", "2a", 0, 0, 0], ["Te", "4i", 0.2094, 0, 0.2296], ["Te", "4i", 0.4993, 0, 0.7371]]}}, "values": {"formation_energy_eV_per_atom": -0.779, "energy_above_hull_meV_per_atom": 0, "cohesive_energy_eV_per_atom": 3.52, "band_gap_eV": 0.0, "states_at_fermi_level_per_eV_per_atom": 0.26, "unenhanced_sommerfeld_coefficient_mJ_per_K2_per_mol_of_atoms": 0.61, "density_g_per_cm3": 6.54, "volume_Å3_per_atom": 28.5, "magnetic_order": "antiferromagnetic", "kind_of_order_is_decided_in_this_method": true, "net_moment_μB_per_formula_unit": 0.0, "formation_energy_with_spin_orbit_eV_per_atom": -0.775, "band_gap_with_spin_orbit_eV": 0.0, "states_at_fermi_level_with_spin_orbit_per_eV_per_atom": 0.28, "dimensions_of_bonding": 3, "is_polar": false, "nearest_neighbours_Å": {"Ag–Te": 2.79, "U–Te": 3.07, "Na–Te": 3.19}, "neighbours": {"Na": "7 Te at 3.19 to 3.62 Å and 1 Ag at 3.46 Å", "Ag": "4 Te (1 at 2.79, 2 at 2.84 and 1 at 2.92 Å), 2 Ag at 2.94 Å and 1 Na at 3.46 Å [AgTe₄ tetrahedron, angles 101 to 119°]", "U": "6 Te (2 at 3.07 and 4 at 3.08 Å) [UTe₆ octahedron, angles 84 to 96°]", "Te1": "3 Ag (2 at 2.84 and 1 at 2.92 Å), 1 U at 3.07 Å and 3 Na (2 at 3.19 and 1 at 3.50 Å)", "Te2": "1 Ag at 2.79 Å, 2 U at 3.08 Å and 4 Na (2 at 3.34 and 2 at 3.62 Å)"}, "shortest_distances_of_other_pairs_Å": {"Ag–U": 3.7, "Na–Na": 3.79}, "lowest_mixture_of_other_formulas": [{"formula": "Na2UTe3", "space_group": "C2/m", "share_of_atoms": 0.667, "formation_energy_eV_per_atom": -1.124, "structure_is_by_analogy": true}, {"formula": "Ag2Te", "space_group": "P2_1/c", "share_of_atoms": 0.333, "formation_energy_eV_per_atom": -0.081, "structure_is_from": "the Materials Project"}], "energy_above_that_mixture_meV_per_atom": -3}, "notes_on_the_results": {"notes": ["Through its 7 Te, Na shares faces with 3 Na and 1 U, edges with 4 Na, 3 Ag and 1 U, and corners with 7 Ag and 6 U. Through its 4 Te, Ag shares edges with 3 Na, 2 Ag and 2 U, and corners with 7 Na, 2 Ag (Ag–Te–Ag 101°) and 1 U. Through its 6 Te, U shares faces with 2 Na, edges with 2 Na, 4 Ag and 2 U, and corners with 12 Na and 2 Ag.", "The relaxed crystal is itself among the listed phases, one from Alexandria.", "It has no gap, as the valence and conduction bands overlap, by at least 0.39 eV. DFT can miss strong correlation in the 5f bands of uranium, so the real states at the Fermi level may be quite different.", "With spin–orbit coupling it has no gap, as the valence and conduction bands overlap by at least 0.45 eV. Without it there is none, as they overlap by at least 0.39 eV. The two overlaps come from different k-points, so a change in them needn't all be the coupling's."]}, "run_times": {"relaxation_and_ground_state": ["The learned potential PET-OMat, first guess at the structure, which DFT may not use (9 atoms): 13 s on 4 vCPUs (Intel Xeon).", "r²SCAN+rVV10 single point, 2 runs (9 atoms): 21 s (135 k-points, light settings) and 38 s (48 k-points, spin-polarised) on 4 vCPUs (Intel Xeon).", "r²SCAN+rVV10 single point, 13 runs (spin-polarised): from 8 s (9 atoms, 135 k-points, light settings) to 91 s (9 atoms, 384 k-points) on 16 vCPUs, summing to 8.1 min.", "r²SCAN+rVV10 relaxation, with its SCF unconverged (9 atoms, 160 k-points, spin-polarised, 2 steps): 4.6 min on 16 vCPUs (AMD EPYC).", "r²SCAN+rVV10 relaxation, 5 runs (spin-polarised): from 3.6 min (9 atoms, 384 k-points, 5 steps) to 11 min (9 atoms, 160 k-points, 9 steps) on 16 vCPUs, summing to 29 min.", "r²SCAN+rVV10 relaxation, 2 runs (18 atoms, spin-polarised, 4 steps): 5.2 min (48 k-points) and 9.1 min (108 k-points) on 32 vCPUs (AMD EPYC).", "r²SCAN+rVV10 single point, 2 runs (18 atoms, 225 k-points, spin-polarised): 3.7 to 9.2 min each on 32 vCPUs.", "r²SCAN+rVV10 single point (18 atoms, 108 k-points, spin-polarised): 12 min on 16 vCPUs (Intel Xeon).", "r²SCAN+rVV10 single point with band energies, 3 runs (18 atoms, 216 k-points, spin-polarised): from 33 s (bands at 11 k-points) to 2.2 min (bands at 125 k-points) on 16 vCPUs, summing to 3.5 min.", "r²SCAN+rVV10 single point with density of states (18 atoms, 48 k-points, 384-point k-mesh for the density of states, spin-polarised): 62 s on 16 vCPUs (Intel Xeon).", "r²SCAN+rVV10+SOC single point with density of states (18 atoms, 48 k-points, 384-point k-mesh for the density of states): 2.0 min on 16 vCPUs (AMD EPYC).", "r²SCAN+rVV10+SOC single point with band energies (18 atoms, 48 k-points, bands at 11 k-points): 92 s on 16 vCPUs (Intel Xeon).", "Together these used 31 vCPU-hours."]}}